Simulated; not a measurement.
{"formula": "BaCr2S4", "space_group": "Pmmn", "property": "relaxed structure and formation energy", "method": {"name": "r²SCAN", "program": "dft", "known_error": "On compounds other than oxides and halides in our tests, it missed measured formation enthalpies by 0.06 eV per atom and volumes by 1.6% on average. Its competing phases and elements may have used any of our builds. Put on one zero, their energies agreed within 0.13 meV per atom in nine of ten, but about one magnetic run in fifty ended in another state."}, "notes": ["A learned potential took the relaxation's first steps, and DFT finished it. No distortion of lower symmetry was looked for, except any that an order of spins or orbitals brings, so the crystal may be unstable against one.", "The hull is built from a list of measured and predicted phases of these elements, in the same method. Most of those were relaxed by a learned potential and then loosely by DFT, which in a few left the potential's cell as it was.", "In our tests the cohesive energies of 22 transition metals missed by 0.4 eV per atom on average, and a compound carries its elements' errors in proportion.", "A label such as Ba1 counts that element's sites, in the structure's order.", "The formation energy is relative to bcc Ba, antiferromagnetic bcc Cr and orthorhombic S₈.", "Our list of phases has no other structure of this formula, so none was compared.", "r²SCAN can choose the wrong magnetic order, or give one to a crystal that really has none."], "caution": "Some of these results are doubtful; see the notes after them.", "values": {"formation_energy_eV_per_atom": -1.477, "energy_above_hull_meV_per_atom": 0, "cohesive_energy_eV_per_atom": 4.45, "band_gap_eV": 1.89, "gap_is_direct": false, "least_direct_gap_eV": 1.93, "density_g_per_cm3": 3.85, "volume_Å3_per_atom": 22.78, "magnetic_order": "antiferromagnetic", "kind_of_order_is_decided_in_this_method": false, "net_moment_μB_per_formula_unit": 0.0, "dimensions_of_bonding": 3, "is_polar": false, "nearest_neighbours_Å": {"Cr–S": 2.39, "Ba–S": 3.02}, "neighbours": {"Ba1 and Ba2": "6 S at 3.02 to 3.16 Å [distorted BaS₆ trigonal prism]", "Cr1 and Cr2": "6 S at 2.39 to 2.46 Å [CrS₆ octahedron, angles 85 to 95°]", "S1 and S2": "3 Cr at 2.39 to 2.45 Å and 1 Ba at 3.02 to 3.03 Å", "S3": "3 Cr (1 at 2.42, 1 at 2.45 and 1 at 2.46 Å) and 2 Ba at 3.15 and 3.16 Å"}, "shortest_distances_of_other_pairs_Å": {"Cr–Cr": 3.56, "Ba–Cr": 3.65}, "lowest_mixture_of_other_formulas": [{"formula": "BaCr10S16", "space_group": "P-1", "share_of_atoms": 0.771, "formation_energy_eV_per_atom": -1.179, "structure_is_from": "the Materials Project"}, {"formula": "BaS", "space_group": "Fm-3m", "share_of_atoms": 0.229, "formation_energy_eV_per_atom": -2.428, "structure_is_from": "the Materials Project"}], "energy_above_that_mixture_meV_per_atom": -13}, "structure": {"origin_choice": 2, "cell": {"a": 7.128, "b": 14.455, "c": 6.19}, "sites": [["Ba", "2a", 0.25, 0.25, 0.1391], ["Ba", "2b", 0.25, 0.75, 0.4689], ["Cr", "4c", 0, 0, 0], ["Cr", "4e", 0.25, 0.0019, 0.4971], ["S", "4e", 0.25, 0.0891, 0.826], ["S", "4e", 0.25, 0.5875, 0.1615], ["S", "8g", 0.001, 0.5905, 0.6662]], "relaxed_in": "r²SCAN", "before_relaxation": {"source": "a guess, made by putting other elements into another crystal's structure, and relaxing or resizing it with learned potentials", "space_group": "Pmmn", "origin_choice": 2, "cell": {"a": 7.149, "b": 14.48, "c": 6.2}, "sites": [["Ba", "2a", 0.25, 0.25, 0.1383], ["Ba", "2b", 0.25, 0.75, 0.4686], ["Cr", "4c", 0, 0, 0], ["Cr", "4e", 0.25, 0.0027, 0.4968], ["S", "4e", 0.25, 0.0893, 0.826], ["S", "4e", 0.25, 0.5873, 0.1616], ["S", "8g", 0.0012, 0.5909, 0.6658]]}}, "notes_on_the_results": {"notes": ["Through its 6 S, Ba1 shares edges with 2 Ba and 6 Cr, and corners with 6 Cr. Through its 6 S, Ba2 shares faces with 2 Cr, edges with 2 Ba, and corners with 12 Cr. Through its 6 S, Cr1 shares edges with 2 Ba and 6 Cr, and corners with 4 Ba. Through its 6 S, Cr2 shares a face with 1 Ba, edges with 1 Ba and 6 Cr, and corners with 5 Ba.", "The relaxed crystal is itself among the listed phases, one built by analogy with a form of BaCr₂O₄.", "The magnetic order is undecided, since the lowest states are too close to rank with confidence.", "The gap depends on the order: in r²SCAN and on the same k-points, another state, with a net moment of 6.0 μB per formula unit, has a gap that is 0.25 eV narrower.", "The band gap is indirect, from a point near k = (0, 0.12, 0.25) to the zone-boundary point k = (0, 0.5, 0). The least direct gap lies at a point near k = (0.08, 0.5, 0). Here k is in the reciprocal axes of the conventional cell.", "Without a U, the gap in r²SCAN of a compound with moments on an open d shell can be several times too narrow."]}, "run_times": {"relaxation_and_ground_state": ["The learned potential PET-OMat, first guess at the structure, which DFT may not use (28 atoms): 9 s on 4 vCPUs (Intel Xeon).", "r²SCAN single point, 7 runs (28 atoms): from 25 s (18 k-points, light settings) to 45 s (18 k-points, spin-polarised, light settings) on 4 vCPUs (AMD EPYC), summing to 4.1 min.", "r²SCAN single point, 43 runs (spin-polarised): from 9 s (28 atoms, 18 k-points, light settings) to 4.1 min (112 atoms, 3×3×3 k-mesh) on 16 vCPUs, summing to 16 min.", "r²SCAN relaxation, 2 runs (spin-polarised, 5 steps): 21 s (28 atoms, 18 k-points) and 78 s (112 atoms, 4 k-points) on 16 vCPUs (AMD EPYC).", "r²SCAN single point with band energies, 3 runs (28 atoms, 108 k-points, spin-polarised): from 58 s (bands at 34 k-points) to 95 s (bands at 44 k-points) on 16 vCPUs (AMD EPYC), summing to 3.6 min.", "Together these used 6.0 vCPU-hours."]}}